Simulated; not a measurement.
{"formula": "Ca2MnPt3Ga4", "space_group": "P-4m2", "property": "orbital make-up of the electronic states", "method": {"name": "r²SCAN, with Löwdin's projections of the states", "program": "our DFT code", "known_error": "In our tests on 61 crystals, our DFT code and VASP agreed within 0.05 eV on a centre and 1 point on a share nine times in ten, but another choice of orbitals often changes a share by 10 to 60% of itself, and typically moves a centre by 0.1 eV, or by 0.3 for an early metal's d and 0.7 for a metal's p."}, "notes": ["Our DFT code projects the states on free atoms' orbitals, made orthogonal by Löwdin's method, and our own script averages over energy, so counts and shares are approximate.", "A shell's centre is the mean energy of the middle 80% of its filled states, over all its element's atoms, and its marks are the means around their 10% and 90% points. Its count includes its share of the bonds, so a formally empty shell has one too.", "Energies are from the Fermi level, and states are counted down to −12 eV, or −17 for Ga 4s and Ga 4p. A shell may have gaps between its marks, so its centre is a mean and needn't be a level. Weight in a distant band can pull a mark far out, and the centre too.", "Densities of states are of both spins, and are converged to about 5%, except beside narrow peaks and in dips. Those at the Fermi level are averaged over about 0.1 eV, so beside a steep edge they take in its tail.", "The rest of the states lies in shells that aren't named, such as most elements' outer s, or in no orbital, as between the atoms. Most metals' empty p shells aren't projected on, so their neighbours' counts and shares take in part of that weight.", "The empty d shell of Ca is projected on for the shares, and not for the counts.", "The d shell of Ca is wide enough to take in part of the neighbours' states, so its weight at the Fermi level can be too high.", "These states are calculated without spin–orbit coupling, which would split Pt 5d.", "The remaining notes are on the crystal's structure and ground state.", "r²SCAN can give a metal moments that are too large, or that the real one lacks, and can choose the wrong order."], "caution": "The crystal's structure or ground state is in some doubt; see the notes after the results.", "structure": {"cell": {"a": 4.125, "c": 11.004}, "sites": [["Ca", "2g", 0, 0.5, 0.2526], ["Mn", "1a", 0, 0, 0], ["Pt", "1b", 0.5, 0.5, 0], ["Pt", "2g", 0, 0.5, 0.6338], ["Ga", "1c", 0.5, 0.5, 0.5], ["Ga", "1d", 0, 0, 0.5], ["Ga", "2g", 0, 0.5, 0.8609]], "relaxed_in": "r²SCAN", "starting_structure": "a calculated one from the Alexandria database"}, "values": {"filled_shells": {"Mn 3d": {"electrons_per_atom": 5.5, "centre_eV": -3.2, "lower_mark_eV": -4.6, "upper_mark_eV": -1.4}, "Pt 5d": {"electrons_per_atom": 9.1, "centre_eV": -3.65, "lower_mark_eV": -5.2, "upper_mark_eV": -2.2}, "Ga 4s": {"electrons_per_atom": 1.3, "centre_eV": -6.74, "lower_mark_eV": -9.3, "upper_mark_eV": -1.6}, "Ga 4p": {"electrons_per_atom": 2.4, "centre_eV": -3.2, "lower_mark_eV": -6.8, "upper_mark_eV": -0.4}}, "states_at_the_fermi_level_per_eV_per_atom": 0.47, "mean_states_per_eV_per_atom_in_ranges_from_the_fermi_level": {"−1.5 to 0 eV": 0.42, "−0.3 to 0 eV": 0.52, "0 to 0.3 eV": 0.47, "0 to 1.5 eV": 0.45}, "shares_at_the_fermi_level_percent": {"Ga 4p": 44, "Pt 5d": 16, "Ca 3d": 16, "Mn 3d": 12, "Ga 4s": 4, "the rest": 8}, "states_at_the_fermi_level_per_eV_per_atom_of_its_element": {"Ca 3d": 0.36, "Mn 3d": 0.56, "Pt 5d": 0.26, "Ga 4s": 0.049, "Ga 4p": 0.51}}, "ground_state": {"method": "r²SCAN", "program": "our DFT code", "energy_above_hull_meV_per_atom": 28, "magnetic_order": "antiferromagnetic"}, "notes_on_the_results": {"notes": ["Within 1.5 eV of the Fermi level the density of states, per eV and atom and averaged over about 0.1 eV, is highest (0.54) at −0.15 eV. Within 1.5 eV of the Fermi level it is lowest (0.30) at the lower end of that range.", "The remaining notes are on the crystal's structure and ground state.", "In its magnetic order, a distortion strains the crystal by up to 0.3% and shifts atoms by up to 0.01 Å, which is averaged out in the structure that is given."]}, "run_times": {"this_property": ["Our DFT code, r²SCAN single point with density of states, 2 runs (20 atoms, 180 k-points, 768-point k-mesh for the density of states, spin-polarised): 6.0 to 6.1 min each on 16 vCPUs (AMD EPYC).", "Of these, the runs added for the analysis of the shells (methods run: r²SCAN) used 97 vCPU-minutes.", "Of these, the runs added for the analysis of the Fermi level (methods run: r²SCAN) used 96 vCPU-minutes.", "A calculation may also rest on runs that weren't added for it."]}}